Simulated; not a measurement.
{"title": "On δ-ZnCl₂(100), one Zn atom takes 2 CH₃ in exchange for the surface's halide", "sort": "ligand exchange", "process": "A model of a step in thermal atomic layer etching. Materials and reagents are varied systematically, so this pair needn't be a known or workable etch.", "surface": "δ-ZnCl₂(100). The reacting atom is one of the top Zn atoms, chosen for its low coordination. It starts with 4 Cl as neighbours, of which no Cl is terminal.", "notation": "Each energy is that of its equation's right side less the left, so it's negative where energy is released. What isn't in square brackets is a gas.", "series": [{"series": "On chlorides, heavier halides and chlorinated surfaces, a metal atom takes 2 CH₃ in exchange for the surface's halide", "what_changes": "the surface", "here": "δ-ZnCl₂(100)"}, {"series": "On δ-ZnCl₂(100), one Zn atom takes 2 of an anionic ligand in exchange for the surface's halide", "what_changes": "the ligand", "here": "CH₃"}, {"series": "On δ-ZnCl₂(100), one Zn atom takes one CH₃ after another", "what_changes": "their number", "here": 2}, {"series": "On chlorides, heavier halides and chlorinated surfaces, a metal atom takes as many CH₃ as its valence", "what_changes": "the surface", "here": "δ-ZnCl₂(100)"}], "method": {"slab": "The slab was cut from the crystal, at r²SCAN+rVV10's lattice, as a stoichiometric and nonpolar one whose ending the learned potential PET-MAD chose. Both its sides were relaxed in r²SCAN+rVV10 before its lowest atoms were held. For this record DFT relaxed all but the 25 held atoms of the slab's 72 (Zn₂₄Cl₄₈), in a periodic cell of 14.26 by 14.26 Å at 64° (1.82 nm²) that is 30 Å high.", "dft": "Plane-wave PAW DFT in our DFT code, with a cutoff of 570 eV (around which the plane waves fade out), the Γ point alone, Gaussian smearing of 0.02 eV and a dipole correction. Each gas is one molecule in a box, at the same cutoff. Structures were converged on r²SCAN+rVV10's own forces, to 0.03 eV/Å unless a doubt says otherwise, by our optimiser, in which a learned potential only chooses the next point. Each energy is then a single point with a search for lower electronic states, magnetic ones included. The values in HSE06-D3(BJ), rev-vdW-DF2, RPBE and ωB97M-V are such single points on r²SCAN+rVV10's structures, and not those methods' own minima or saddles. RPBE has no dispersion term, so can put a state that dispersion binds, as it does a large adsorbed molecule, far too high.", "search": "Each changed surface was searched with the potential PET-MAD-S 1.6, learned from r²SCAN without spin, with D3(BJ) added, in 144 to 960 relaxations from random starts, short hot dynamics, ligands placed anew and hops of anions. Only forms in which every ligand is whole and bonded to the reacting atom, and no other metal atom has moved by over 1.6 Å, were counted. Those counts include a deeper search, from new starts and with more moves of anions, for the surface with 2 CH₃ on its Zn atom and 2 Cl fewer and the surface without its Zn atom and 2 Cl. The vacancy was also searched without the limit on moves. Molecules' shapes and spins were searched with the learned potential OrbMol-v2. DFT relaxed the lowest one or few of each, and its own lowest is given. A lower form may exist.", "crystal": "The bulk crystal is ZnCl₂ in the space group Pna2_1, relaxed in r²SCAN+rVV10, with a 4×3×4 mesh of k-points."}, "known_errors": ["This sort missed our check against the temperatures at which chlorosilanes and TiCl₄ begin to etch fluoride powders, which tests only an order. Over 17 cases, the energy of an atom's whole removal from one flat face in r²SCAN+rVV10 put 28 of 38 like pairs (74%) in the measured order, where the mark was 75% and chance gives 50%. Those cases rest on seven slabs, and no other ligand or sort of surface was tested.", "A search with twice the effort and another seed led DFT to a form of one of the changed surfaces over 0.1 eV lower in 11 of 46 repeated cases (by up to 1.33 eV). Those repeats were made without any deeper search. On halides, slabs with 1.5 to 2.1 times the atoms changed 12 cases' energies by 0.076 eV on average (2.1% of their mean size), and by at most 0.22. VASP, on the same structures and where it found the same total moments, changed 26 cases' energies by 0.035 eV on average (1.3% of their mean size), and by at most 0.18. A finer k-mesh changed 24 cases' energies by 0.007 eV on average (0.2% of their mean size), and by at most 0.08.", "With two or more ligands on the atom, one search alone can miss a far lower form. ", "Molecules and crystals passed our check of the changes between like cases, against measured or tabulated enthalpies, which include the vibrations that these energies lack. r²SCAN+rVV10's mean errors, with their shares of the enthalpies' mean size, were 0.17 eV (5%) for 19 sublimations of halides, 0.10 eV (9%) for 13 gaseous dimers and adducts, 0.31 eV (33%) for 9 gas reactions that each exchange two to four F for Cl (half of it from InF₃ alone) and 0.33 eV (35%) for 4 reactions that form gaseous acetylacetonates. In the first two groups its values mostly lie above the enthalpies. On r²SCAN+rVV10's structures the four shares were 4, 8, 50 and 52% in HSE06-D3(BJ); 11, 10, 39 and 46% in rev-vdW-DF2; 43, 42, 41 and 53% in RPBE; 4, 5, 35 and 24% in ωB97M-V.", "Energies are electronic ones, extrapolated to no smearing, with no zero-point, thermal or entropy terms and no spin–orbit coupling. They hold for this slab and coverage, and the slab's size wasn't varied for this case.", "These are differences between minima. No barrier was calculated, nor any decomposition of the ligands, and each gas is the one written molecule, though some would condense or form larger ones."], "values": [{"quantity": "energy to take up the last ligand from its acid", "definition": "[the surface with 1 CH₃ on its Zn atom and 1 Cl fewer] + CH₄ → [the surface with 2 CH₃ on its Zn atom and 2 Cl fewer] + HCl", "eV": {"r²SCAN+rVV10": 2.22, "HSE06-D3(BJ)": 2.21, "rev-vdW-DF2": 2.09, "RPBE": 2.18, "ωB97M-V": 2.19}, "agreement": "The 4 methods with dispersion agree on the sign, and span 0.13 eV, or 6% of r²SCAN+rVV10's value. RPBE, without dispersion, has the same sign as r²SCAN+rVV10."}, {"quantity": "energy for the atom to leave with its ligands", "definition": "[the surface with 2 CH₃ on its Zn atom and 2 Cl fewer] → [the surface without its Zn atom and 2 Cl] + Zn(CH₃)₂", "eV": {"r²SCAN+rVV10": 1.28, "HSE06-D3(BJ)": 1.27, "rev-vdW-DF2": 0.93, "RPBE": -0.24, "ωB97M-V": 1.18}, "agreement": "The 4 methods with dispersion agree on the sign, and span 0.35 eV, or 27% of r²SCAN+rVV10's value. RPBE, without dispersion, has the opposite sign to r²SCAN+rVV10."}, {"quantity": "energy for the atom to leave as its plain halide", "definition": "[the starting surface] → [the surface without its Zn atom and 2 Cl] + ZnCl₂", "eV": {"r²SCAN+rVV10": 2.59, "HSE06-D3(BJ)": 2.62, "rev-vdW-DF2": 2.22, "RPBE": 1.17, "ωB97M-V": 2.52}, "agreement": "The 4 methods with dispersion agree on the sign, and span 0.40 eV, or 15% of r²SCAN+rVV10's value. RPBE, without dispersion, has the same sign as r²SCAN+rVV10."}, {"quantity": "energy of the whole removal from this site", "definition": "[the starting surface] + 2 CH₄ → [the surface without its Zn atom and 2 Cl] + Zn(CH₃)₂ + 2 HCl", "eV": {"r²SCAN+rVV10": 5.7, "HSE06-D3(BJ)": 5.69, "rev-vdW-DF2": 5.12, "RPBE": 4.09, "ωB97M-V": 5.58}, "agreement": "The 4 methods with dispersion agree on the sign, and span 0.58 eV, or 10% of r²SCAN+rVV10's value. RPBE, without dispersion, has the same sign as r²SCAN+rVV10."}, {"quantity": "energy of the vacancy's healing", "definition": "[the surface without its Zn atom and 2 Cl] → [the surface without its Zn atom and 2 Cl, with its other metal atoms free to change sites]", "eV": {"r²SCAN+rVV10": -0.78, "HSE06-D3(BJ)": -0.8, "rev-vdW-DF2": -0.72, "RPBE": -0.49, "ωB97M-V": -0.75}, "agreement": "The 4 methods with dispersion agree on the sign, and span 0.08 eV, or 10% of r²SCAN+rVV10's value. RPBE, without dispersion, has the same sign as r²SCAN+rVV10."}, {"quantity": "energy of the whole removal from the bulk crystal", "definition": "[one Zn atom's share of the bulk crystal] + 2 CH₄ → Zn(CH₃)₂ + 2 HCl", "eV": {"r²SCAN+rVV10": 4.73, "HSE06-D3(BJ)": 4.69, "rev-vdW-DF2": 4.2, "RPBE": 3.36, "ωB97M-V": 4.62}, "agreement": "The 4 methods with dispersion agree on the sign, and span 0.53 eV, or 11% of r²SCAN+rVV10's value. RPBE, without dispersion, has the same sign as r²SCAN+rVV10."}], "notes": ["In the search for the surface with 1 CH₃ on its Zn atom and 1 Cl fewer, the learned potential met a form 0.30 eV below its own lowest, in which a ligand was no longer bonded to the reacting atom, and which DFT didn't calculate. That form was passed over, so the state may be metastable.", "In the search for the surface with 2 CH₃ on its Zn atom and 2 Cl fewer, the learned potential met a form 0.38 eV below its own lowest, in which a ligand was no longer bonded to the reacting atom, and which DFT didn't calculate. That form was passed over, so the state may be metastable.", "The energies of leaving and removal are to the vacancy at the atom's own site. Adding the energy of healing gives them once its neighbours have moved."], "states": {"about": "All of these are r²SCAN+rVV10's, unless a key names another method. An atom's number is its place in the cell, and a bonded neighbour is any atom within about 1.3 times the sum of the covalent radii. A slab's gap and edges are those of the whole thin slab at its k-points, surface states and underside included, so they aren't the material's own. Where a molecule has no bound empty level, its LUMO is a state of its box. The dipole is the whole cell's, and is positive where its positive end is on top. Numbers differ from state to state. Positions are those of the reacting atom, its ligands and their bonded neighbours, or of the atoms around a vacancy, with the vacuum along +z.", "each": [{"state": "the starting surface", "formula": "Zn₂₄Cl₄₈", "bonded_neighbours_Å": {"Zn21": "Cl45 2.27, Cl48 2.27, Cl63 2.29, Cl62 2.31"}, "bonds_that_tie_it_to_the_surface_Å": {"Zn21": [2.27, 2.27, 2.29, 2.31]}, "bader_charges_e": {"Zn21": 1.19}, "gap_eV": {"r²SCAN+rVV10": 3.82, "HSE06-D3(BJ)": 4.74}, "band_edges_from_the_vacuum_eV": {"r²SCAN+rVV10": {"highest_filled": -7.2, "lowest_empty": -3.38}, "HSE06-D3(BJ)": {"highest_filled": -7.83, "lowest_empty": -3.09}}, "dipole_e_Å": 0.49, "positions_Å": "Zn21 11.65 11.70 14.50; Cl45 13.78 12.43 14.23; Cl48 10.77 11.55 12.42; Cl62 10.35 13.33 15.52; Cl63 11.75 9.76 15.71"}, {"state": "the surface with 1 CH₃ on its Zn atom and 1 Cl fewer", "formula": "Zn₂₄CH₃Cl₄₇", "other_starts_relaxed_by_dft_lie_higher_by_eV": [0.02, 0.04, 0.2], "bonded_neighbours_Å": {"Zn21": "C72 2.06, Cl62 2.31, Cl45 2.32, Cl48 2.34"}, "bonds_that_tie_it_to_the_surface_Å": {"Zn21": [2.31, 2.32, 2.34]}, "ligands'_bonds_to_metal_atoms_Å": ["CH₃: C72–Zn11 2.17, C72–Zn21 2.06"], "rise_from_its_starting_place_Å": 0.16, "bader_charges_e": {"Zn21": 1.11, "C72": -0.52, "sum over the ligands": -0.36}, "gap_eV": {"r²SCAN+rVV10": 3.82, "HSE06-D3(BJ)": 4.74}, "dipole_e_Å": 0.69}, {"state": "the surface with 2 CH₃ on its Zn atom and 2 Cl fewer", "formula": "Zn₂₄C₂H₆Cl₄₆", "other_starts_relaxed_by_dft_lie_higher_by_eV": [0.1, 0.1, 0.11, 0.12, 0.13], "bonded_neighbours_Å": {"Zn21": "C71 2.01, C75 2.25, Cl45 2.33, Cl48 2.46"}, "bonds_that_tie_it_to_the_surface_Å": {"Zn21": [2.33, 2.46]}, "ligands'_bonds_to_metal_atoms_Å": ["CH₃: C71–Zn19 2.33, C71–Zn21 2.01", "CH₃: C75–Zn11 2.01, C75–Zn21 2.25"], "rise_from_its_starting_place_Å": 0.26, "bader_charges_e": {"Zn21": 1.04, "C71": -0.43, "C75": -0.48, "sum over the ligands": -0.75}, "gap_eV": {"r²SCAN+rVV10": 3.82, "HSE06-D3(BJ)": 4.74}, "band_edges_from_the_vacuum_eV": {"r²SCAN+rVV10": {"highest_filled": -6.81, "lowest_empty": -2.99}, "HSE06-D3(BJ)": {"highest_filled": -7.44, "lowest_empty": -2.7}}, "dipole_e_Å": 0.89, "positions_Å": "Zn11 12.42 8.00 14.62; Zn19 8.89 14.85 14.14; Zn21 11.61 11.93 14.76; Cl45 13.81 12.45 14.23; Cl48 10.84 11.61 12.46; C71 10.37 13.43 15.25; H72 10.60 13.89 14.27; H73 9.40 12.96 15.36; H74 10.66 14.06 16.08; C75 11.85 9.77 15.37; H76 12.85 10.20 15.49; H77 11.24 9.74 16.26; H78 11.31 9.97 14.43"}, {"state": "CH₄", "formula": "CH₄", "bonded_neighbours_Å": {"H1": "C2 1.09"}, "bader_charges_e": {"H1": -0.01, "C2": 0.02}}, {"state": "HCl", "formula": "HCl", "bonded_neighbours_Å": {"H1": "Cl2 1.28"}, "bader_charges_e": {"H1": 0.29, "Cl2": -0.29}}, {"state": "the surface without its Zn atom and 2 Cl", "formula": "Zn₂₃Cl₄₆", "other_starts_relaxed_by_dft_lie_higher_by_eV": [0.04, 0.05, 0.1, 0.15, 0.31], "bonded_neighbours_Å": {"Cl47": "Zn15 2.44, Zn20 2.44, Zn19 2.46", "Cl44": "Zn15 2.26, Zn16 2.30", "Zn15": "Cl40 2.25, Cl41 2.26, Cl44 2.26, Cl47 2.44", "Zn19": "Cl57 2.24, Cl51 2.25, Cl55 2.25, Cl47 2.46", "Zn16": "Cl39 2.25, Cl60 2.26, Cl44 2.30, Cl59 2.32", "Zn11": "Cl38 2.26, Cl45 2.29, Cl58 2.29, Cl35 2.30", "Cl60": "Zn16 2.26, Zn9 2.28", "Zn9": "Cl33 2.26, Cl60 2.28, Cl42 2.30, Cl56 2.31"}, "gap_eV": {"r²SCAN+rVV10": 3.77, "HSE06-D3(BJ)": 4.7}, "dipole_e_Å": 0.41, "positions_Å": "Zn9 18.07 11.44 13.93; Zn11 4.97 19.63 13.51; Zn15 12.40 14.30 13.36; Zn16 15.79 14.43 14.36; Zn19 8.75 14.84 13.84; Cl44 13.97 13.02 14.37; Cl47 10.38 13.01 13.81; Cl60 17.35 13.09 15.32"}, {"state": "Zn(CH₃)₂", "formula": "ZnC₂H₆", "bonded_neighbours_Å": {"Zn1": "C2 1.91, C6 1.91"}, "bader_charges_e": {"Zn1": 0.8, "C2": -0.37, "C6": -0.37}, "homo_lumo_gap_eV": {"r²SCAN+rVV10": 5.96, "HSE06-D3(BJ)": 6.22}, "positions_Å": "Zn1 8.98 8.11 7.89; C2 10.81 7.90 8.39; H3 11.04 8.45 9.31; H4 11.06 6.85 8.56; H5 11.48 8.27 7.61; C6 7.14 8.33 7.39; H7 6.75 7.42 6.91; H8 6.52 8.53 8.26; H9 7.02 9.15 6.69"}, {"state": "ZnCl₂", "formula": "ZnCl₂", "bonded_neighbours_Å": {"Zn1": "Cl3 2.05, Cl2 2.05"}, "bader_charges_e": {"Zn1": 1.09, "Cl3": -0.55}}, {"state": "the surface without its Zn atom and 2 Cl, with its other metal atoms free to change sites", "formula": "Zn₂₃Cl₄₆", "other_starts_relaxed_by_dft_lie_higher_by_eV": [0.44, 0.49], "bonded_neighbours_Å": {"Zn15": "Cl60 2.26, Cl59 2.27, Cl39 2.27, Cl40 2.28", "Cl60": "Zn20 2.25, Zn15 2.26", "Cl59": "Zn15 2.27, Zn19 2.27", "Zn20": "Cl60 2.25, Cl47 2.27, Cl49 2.27, Cl46 2.28", "Zn11": "Cl43 2.25, Cl45 2.27, Cl52 2.28, Cl56 2.31", "Cl45": "Zn10 2.27, Zn11 2.27", "Zn14": "Cl48 2.27, Cl38 2.28, Cl61 2.30, Cl58 2.31", "Zn10": "Cl51 2.25, Cl32 2.26, Cl45 2.27, Cl33 2.27"}, "gap_eV": {"r²SCAN+rVV10": 3.81, "HSE06-D3(BJ)": 4.74}, "dipole_e_Å": 0.57}]}, "run_times": ["r²SCAN+rVV10 relaxation in our DFT code, with the learned potential PET-MAD choosing the steps, 21 runs (69 to 78 atoms): 26 to 278 s each on 16 vCPUs (AMD EPYC, Intel Xeon).", "r²SCAN+rVV10 single point in our DFT code, with a search for lower electronic states, 21 runs (69 to 78 atoms): 45 to 187 s each on 16 vCPUs (AMD EPYC, AMD EPYC 9755, AMD EPYC 9R45, Intel Xeon, Intel Xeon 6975P-C).", "search for low forms with the learned potential PET-MAD and D3(BJ), 7 runs (69 to 78 atoms): 653 to 3,080 s each on 16 vCPUs (AMD EPYC, Intel Xeon).", "search for low forms with the learned potential PET-MAD and D3(BJ) (72 atoms): 1,075 s on 32 vCPUs (AMD EPYC).", "rev-vdW-DF2 single point in our DFT code, with a search for lower electronic states, 5 runs (69 to 78 atoms): 39 to 103 s each on 16 vCPUs (AMD EPYC, Intel Xeon).", "RPBE single point in our DFT code, with a search for lower electronic states, 5 runs (69 to 78 atoms): 20 to 58 s each on 16 vCPUs (AMD EPYC, Intel Xeon).", "HSE06-D3(BJ) single point in our DFT code, with a search for lower electronic states (72 atoms): 16 s on one H100.", "ωB97M-V single point in our DFT code, with a search for lower electronic states, 2 runs (69 to 72 atoms): 34 to 36 s each on one H200.", "HSE06-D3(BJ) single point in our DFT code, with a search for lower electronic states, 3 runs (69 to 78 atoms): 193 to 543 s each on 16 vCPUs (AMD EPYC, Intel Xeon).", "ωB97M-V single point in our DFT code, with a search for lower electronic states, 3 runs (69 to 78 atoms): 724 to 1,993 s each on 16 vCPUs (AMD EPYC, Intel Xeon).", "search for a molecule's low forms with the learned potential OrbMol-v2, 4 runs (2 to 9 atoms): 9 to 17 s each on 8 vCPUs (AMD EPYC, Intel Xeon).", "r²SCAN+rVV10 relaxation of a molecule in our DFT code, with the learned potential OrbMol-v2 choosing the steps, 4 runs (2 to 9 atoms): 12 to 20 s each on 16 vCPUs (AMD EPYC).", "r²SCAN+rVV10 single point of a molecule in our DFT code, with a search for lower electronic states, 4 runs (2 to 9 atoms): 34 to 43 s each on 8 vCPUs (AMD EPYC).", "rev-vdW-DF2 single point of a molecule in our DFT code, with a search for lower electronic states, 4 runs (2 to 9 atoms): 21 to 30 s each on 8 vCPUs (AMD EPYC).", "RPBE single point of a molecule in our DFT code, with a search for lower electronic states, 4 runs (2 to 9 atoms): 9 to 15 s each on 8 vCPUs (AMD EPYC).", "HSE06-D3(BJ) single point of a molecule in our DFT code, with a search for lower electronic states, 4 runs (2 to 9 atoms): 17 to 36 s each on 8 vCPUs (AMD EPYC).", "ωB97M-V single point of a molecule in our DFT code, with a search for lower electronic states, 3 runs (2 to 5 atoms): 60 to 72 s each on 8 vCPUs (AMD EPYC).", "a run of our DFT code that needed more memory (9 atoms): 50 s on 8 vCPUs (AMD EPYC).", "ωB97M-V single point of a molecule in our DFT code, with a search for lower electronic states (9 atoms): 18 s on one H200.", "HSE06-D3(BJ) single point in our DFT code, with a search for lower electronic states (69 atoms): 14 s on one H200.", "r²SCAN+rVV10 single point of the bulk crystal in our DFT code, with a search for lower electronic states (12 atoms): 8 s on 16 vCPUs (AMD EPYC).", "rev-vdW-DF2 single point of the bulk crystal in our DFT code, with a search for lower electronic states (12 atoms): 7 s on 16 vCPUs (AMD EPYC).", "RPBE single point of the bulk crystal in our DFT code, with a search for lower electronic states (12 atoms): 6 s on 16 vCPUs (AMD EPYC).", "HSE06-D3(BJ) single point of the bulk crystal in our DFT code, with a search for lower electronic states (12 atoms): 15 s on one H200.", "ωB97M-V single point of the bulk crystal in our DFT code, with a search for lower electronic states (12 atoms): 20 s on one H200."]}